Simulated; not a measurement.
{"material": "amorphous SiO₂/largely crystalline HfO₂ with an oxide layer of 75% Po and 25% Lu", "family": "dipole layers between amorphous silica and largely crystalline hafnia", "design": {"dopant": "Lu", "codopant": "Po", "share": 75}, "added_cations_1e14_per_cm2": {"Lu": 1.81, "Po": 5.44}, "method": "Learned potentials made this structure. NEP89 quenched the two films, and PET-MAD relaxed them, and then, with every mass set to 25 u, melted the middle of the stack at 5000 K, held it at 3200 K for 4.5 ps, cooled it to 1400 K in 9 ps and then to 100 K, and relaxed it. r²SCAN at 500 eV (PAW, Γ point, dipole correction) then relaxed it for up to 12 steps, towards 0.12 eV/Å. Atoms tagged 0 stayed where the potentials put them, and those tagged 2 moved as one body. The undoped stacks' and crystalline oxides' values were calculated beforehand in the DFT code, with the same PAW files. A threshold shift is the vacuum step of a blank, which is the same stack with a layer of HfO₂, less this stack's.", "check_against_measurements": "This method missed its check: for six elements, differences between mean shifts were 0.32 V off, where 0.25 was allowed and predicting no change gives 0.44. That supports a large change's direction, and not its size. The other quantities are unchecked. No measured shift was compared for Lu. No measured shift was compared for Po.", "limits": "There is no silicon channel, gate metal or fixed charge, and the layer was put at the interface by hand. The potentials have no explicit long-range electrostatics. PET-MAD's energies favour large dipoles more than r²SCAN's do, so it probably exaggerates differences between layers. The slab's free faces can set its gap. The melt's height is fixed by an assumed volume for each oxide, which the added thickness mostly repeats.", "note": "This is one small glass. Its step scatters from glass to glass by 0.6 to 1.2 V, depending on the layer, so only the mean of many is a prediction. A state's shares are as the DFT code divides it among the atoms, and another division would give other shares.", "zero_of_the_shifts": "The blank only adds HfO₂ to HfO₂, which should shift nothing, yet its vacuum step lies 0.26 ± 0.05 V from that of the stack with no layer, for an unknown cause. So the zero of these shifts is unsure by about that much, and those from the blank were mostly more negative than the measured ones.", "threshold_shift_of_all_cells_V": {"mean": -0.796, "standard_error": 0.071, "cells": 125, "mean_from_the_stack_with_no_layer": -0.527}, "r2SCAN": {"vacuum_step_hafnia_less_silica_eV": -0.198, "slab_gap_eV": 2.528, "highest_filled_state_shares": {"Si": 0.0, "O": 0.93, "Hf": 0.04, "Lu": 0.03, "Po": 0.0}, "lowest_empty_state_shares": {"Si": 0.03, "O": 0.44, "Hf": 0.01, "Lu": 0.0, "Po": 0.51}, "threshold_shift_V": -1.31, "largest_force_left_eV_per_angstrom": 0.248, "dopants": {"Lu": {"effective_coordination_number": 5.14, "oxygen_bond_angstrom": 2.234, "share_of_its_oxygens_on_Si": 0.58, "share_of_its_oxygens_on_Hf": 0.42}, "Po": {"effective_coordination_number": 3.62, "oxygen_bond_angstrom": 2.077, "share_of_its_oxygens_on_Si": 0.4, "share_of_its_oxygens_on_Hf": 0.5}}, "Si_O_Si_bridges": 40, "oxygens_on_one_Si": 16, "O_O_bonds": 0}, "structure_from_the_learned_potentials": {"cell_angstrom": [10.5, 10.5, 30.0], "elements": "Si O O O O O O Si O Si O O Si O Si Si O O O O O O O Si O Si Si Si O Si O O Si O Si O O O Si Si O O O O O O Si Si O O O O O O Si Si O O O O O Si Si O O O O Si O Si O Si O Hf Hf O Hf Hf Hf O O Hf Hf O O Hf Hf O Hf O O O O O O O Hf O Hf Hf O O O Hf O O O O O O Hf O O Hf O O O Hf O O O Hf O O O Hf O Hf O O O O O O O Hf Hf O Hf Hf O O O O Lu O O Lu Po O O O O Po Po O O Po O O Po O O O O O Po", "tags": "00010101010100010110011010101001110000010110100111100011001011001011111012222121222122121121212221111221221122111111122222211221112121211221211111111111111111111111111", "positions_angstrom": [[4.192, 7.309, 6.532], [10.113, 2.678, 7.208], [5.676, 0.878, 5.41], [10.316, 1.629, 13.098], [7.445, 2.252, 6.915], [4.698, 5.943, 9.983], [2.158, 2.069, 6.686], [6.794, 8.864, 11.471], [2.629, 6.923, 6.304], [2.591, 10.419, 13.691], [1.363, 6.406, 8.632], [2.306, 5.781, 10.992], [7.486, 5.762, 8.866], [6.693, 7.176, 8.753], [5.198, 10.013, 6.229], [8.608, 0.177, 10.096], [8.448, 8.192, 6.665], [7.728, 5.301, 10.376], [8.988, 1.345, 15.301], [10.499, 6.681, 6.265], [5.989, 3.708, 5.542], [3.862, 9.397, 13.895], [1.114, 8.21, 10.591], [3.377, 1.341, 7.482], [1.869, 10.116, 12.266], [1.363, 6.176, 7.004], [8.78, 1.287, 13.72], [5.959, 2.256, 6.292], [0.623, 4.31, 12.868], [1.162, 3.162, 7.368], [6.44, 9.789, 7.25], [2.219, 3.008, 16.621], [1.105, 6.611, 10.243], [10.03, 10.356, 10.866], [8.837, 1.728, 7.512], [5.156, 6.067, 6.172], [8.263, 9.516, 9.068], [6.666, 4.734, 7.912], [5.213, 7.354, 9.37], [2.256, 4.454, 17.366], [4.788, 8.552, 5.626], [6.23, 8.731, 12.992], [3.661, 3.469, 10.47], [4.737, 2.256, 7.392], [7.368, 10.398, 11.14], [1.644, 3.34, 8.923], [6.424, 5.077, 6.318], [5.504, 9.64, 14.123], [10.478, 1.768, 17.543], [0.018, 8.462, 12.955], [1.526, 10.36, 14.934], [8.926, 6.031, 8.183], [8.643, 1.626, 9.12], [3.774, 10.405, 6.898], [4.658, 1.668, 14.535], [8.596, 6.247, 11.438], [4.245, 7.67, 8.129], [7.83, 5.786, 5.817], [5.499, 8.493, 10.51], [1.404, 4.589, 6.681], [9.754, 6.678, 18.482], [0.589, 9.325, 11.656], [8.938, 6.659, 6.672], [8.978, 0.225, 6.9], [8.592, 10.172, 13.513], [2.813, 1.052, 8.979], [10.147, 6.104, 10.838], [2.506, 2.432, 9.938], [1.492, 2.109, 11.151], [3.802, 5.045, 11.018], [8.014, 7.776, 11.321], [8.029, 9.513, 7.458], [2.59, 4.851, 14.781], [9.551, 1.522, 24.164], [4.303, 9.356, 23.063], [0.804, 7.917, 24.587], [6.052, 1.521, 24.164], [9.713, 5.636, 16.759], [9.551, 6.772, 24.162], [4.411, 9.39, 20.936], [2.553, 8.239, 22.77], [7.801, 9.359, 23.066], [2.552, 6.769, 24.16], [3.816, 0.338, 18.43], [0.799, 5.476, 24.529], [0.802, 4.105, 23.061], [9.282, 5.736, 20.33], [7.797, 5.478, 24.536], [3.128, 0.376, 20.342], [0.869, 9.449, 20.823], [7.803, 2.671, 24.59], [4.993, 6.98, 20.069], [6.052, 2.991, 22.774], [6.025, 3.43, 19.167], [7.803, 7.92, 24.59], [4.301, 7.917, 24.588], [7.8, 4.108, 23.064], [6.041, 5.738, 18.108], [4.312, 7.04, 17.987], [6.166, 8.62, 20.13], [7.841, 9.472, 21.014], [2.552, 2.989, 22.769], [4.3, 2.668, 24.588], [5.58, 0.093, 17.298], [7.797, 0.229, 24.538], [9.54, 0.27, 22.579], [9.604, 9.324, 18.811], [8.315, 5.557, 12.834], [0.804, 2.667, 24.588], [2.547, 0.265, 22.578], [2.297, 5.446, 20.462], [6.362, 0.185, 19.28], [3.727, 7.375, 16.127], [8.768, 2.521, 16.849], [6.952, 1.663, 17.142], [3.758, 5.043, 17.421], [7.983, 2.52, 13.033], [0.802, 9.355, 23.062], [9.551, 8.243, 22.775], [6.047, 0.268, 22.578], [0.799, 0.226, 24.531], [4.302, 4.106, 23.061], [2.548, 5.514, 22.577], [4.388, 1.783, 20.813], [4.186, 4.605, 20.933], [6.052, 6.769, 24.163], [6.046, 5.518, 22.576], [6.057, 5.288, 20.307], [9.391, 4.124, 18.371], [2.586, 6.905, 19.071], [4.302, 0.226, 24.534], [1.925, 4.1, 18.921], [6.053, 8.242, 22.775], [1.527, 1.288, 19.546], [9.54, 5.518, 22.577], [0.215, 2.786, 19.357], [9.541, 10.359, 20.414], [9.552, 2.993, 22.775], [2.552, 1.52, 24.161], [0.701, 8.137, 19.068], [4.302, 5.475, 24.533], [7.734, 4.291, 16.076], [5.592, 8.641, 18.175], [0.602, 4.148, 20.939], [2.003, 0.665, 17.236], [5.29, 3.114, 14.576], [5.978, 9.428, 15.638], [6.938, 4.32, 13.822], [3.888, 6.356, 14.343], [0.589, 6.673, 20.656], [5.594, 5.577, 15.145], [1.162, 5.539, 16.892], [10.089, 3.874, 15.571], [1.308, 3.252, 14.615], [5.716, 4.062, 16.937], [9.15, 1.743, 20.028], [1.663, 9.193, 17.753], [6.393, 1.843, 20.474], [4.267, 1.084, 16.019], [5.729, 0.709, 13.764], [9.949, 9.109, 14.817], [7.828, 4.322, 20.957], [4.548, 5.075, 12.452], [7.577, 6.834, 20.326], [3.233, 1.452, 13.683], [9.519, 7.178, 15.46], [10.203, 3.063, 11.631]]}, "structure_after_r2SCAN": {"cell_angstrom": [10.5, 10.5, 30.0], "elements": "Si O O O O O O Si O Si O O Si O Si Si O O O O O O O Si O Si Si Si O Si O O Si O Si O O O Si Si O O O O O O Si Si O O O O O O Si Si O O O O O Si Si O O O O Si O Si O Si O Hf Hf O Hf Hf Hf O O Hf Hf O O Hf Hf O Hf O O O O O O O Hf O Hf Hf O O O Hf O O O O O O Hf O O Hf O O O Hf O O O Hf O O O Hf O Hf O O O O O O O Hf Hf O Hf Hf O O O O Lu O O Lu Po O O O O Po Po O O Po O O Po O O O O O Po", "tags": "00010101010100010110011010101001110000010110100111100011001011001011111012222121222122121121212221111221221122111111122222211221112121211221211111111111111111111111111", "positions_angstrom": [[4.192, 7.309, 6.532], [10.113, 2.678, 7.208], [5.676, 0.878, 5.41], [10.098, 1.669, 12.924], [7.445, 2.252, 6.915], [4.692, 5.921, 9.895], [2.158, 2.069, 6.686], [6.758, 8.916, 11.461], [2.629, 6.923, 6.304], [2.539, 10.596, 13.624], [1.363, 6.406, 8.632], [2.32, 5.781, 10.962], [7.486, 5.762, 8.866], [6.693, 7.176, 8.753], [5.198, 10.013, 6.229], [8.594, 0.187, 10.08], [8.448, 8.192, 6.665], [7.73, 5.318, 10.383], [8.954, 1.61, 15.205], [10.499, 6.681, 6.265], [5.989, 3.708, 5.542], [3.819, 9.581, 13.83], [1.147, 8.233, 10.608], [3.377, 1.341, 7.482], [1.85, 10.197, 12.207], [1.363, 6.176, 7.004], [8.59, 1.464, 13.651], [5.959, 2.256, 6.292], [0.44, 4.368, 12.658], [1.162, 3.162, 7.368], [6.44, 9.789, 7.25], [2.247, 3.314, 16.397], [1.106, 6.637, 10.246], [10.034, 10.383, 10.792], [8.837, 1.728, 7.512], [5.156, 6.067, 6.172], [8.263, 9.516, 9.068], [6.666, 4.734, 7.912], [5.213, 7.354, 9.37], [2.216, 4.726, 17.224], [4.788, 8.552, 5.626], [6.15, 8.852, 12.964], [3.673, 3.452, 10.426], [4.737, 2.256, 7.392], [7.339, 10.44, 11.103], [1.644, 3.34, 8.923], [6.424, 5.077, 6.318], [5.461, 9.84, 14.062], [10.53, 2.081, 17.39], [-0.076, 8.636, 12.932], [1.476, 10.581, 14.855], [8.926, 6.031, 8.183], [8.643, 1.626, 9.12], [3.774, 10.405, 6.898], [4.548, 1.844, 14.432], [8.584, 6.312, 11.444], [4.245, 7.67, 8.129], [7.83, 5.786, 5.817], [5.47, 8.496, 10.505], [1.404, 4.589, 6.681], [9.701, 6.961, 18.36], [0.58, 9.382, 11.622], [8.938, 6.659, 6.672], [8.978, 0.225, 6.9], [8.378, 10.325, 13.585], [2.813, 1.052, 8.979], [10.12, 6.19, 10.804], [2.502, 2.42, 9.935], [1.478, 2.128, 11.14], [3.807, 5.033, 10.934], [7.972, 7.83, 11.306], [8.029, 9.513, 7.458], [2.356, 5.242, 14.345], [9.5, 1.823, 24.015], [4.252, 9.656, 22.914], [0.754, 8.217, 24.438], [6.001, 1.821, 24.015], [9.623, 5.878, 16.66], [9.5, 7.072, 24.014], [4.342, 9.708, 20.79], [2.502, 8.54, 22.621], [7.75, 9.659, 22.917], [2.502, 7.069, 24.011], [3.725, 0.688, 18.321], [0.748, 5.777, 24.38], [0.751, 4.406, 22.912], [9.23, 6.035, 20.219], [7.746, 5.779, 24.387], [3.067, 0.706, 20.238], [0.804, 9.678, 20.687], [7.752, 2.971, 24.441], [4.935, 7.281, 19.944], [6.002, 3.292, 22.626], [6.005, 3.688, 19.032], [7.753, 8.221, 24.441], [4.251, 8.218, 24.44], [7.75, 4.409, 22.915], [5.953, 6.007, 18.009], [4.267, 7.28, 17.896], [6.108, 8.922, 20.024], [7.802, 9.809, 20.853], [2.502, 3.289, 22.62], [4.249, 2.968, 24.439], [5.494, 0.354, 17.223], [7.746, 0.53, 24.39], [9.489, 0.57, 22.43], [9.574, 9.629, 18.66], [8.253, 5.659, 12.838], [0.754, 2.968, 24.439], [2.497, 0.565, 22.429], [2.237, 5.699, 20.325], [6.286, 0.473, 19.163], [3.677, 7.69, 15.98], [8.741, 2.779, 16.76], [6.858, 1.954, 17.002], [3.708, 5.334, 17.164], [7.752, 2.647, 12.945], [0.752, 9.656, 22.913], [9.5, 8.544, 22.626], [5.997, 0.569, 22.429], [0.748, 0.527, 24.382], [4.251, 4.407, 22.912], [2.498, 5.815, 22.428], [4.353, 2.092, 20.676], [4.139, 4.892, 20.762], [6.002, 7.07, 24.014], [5.995, 5.818, 22.428], [6.0, 5.582, 20.179], [9.402, 4.401, 18.246], [2.531, 7.121, 18.919], [4.252, 0.527, 24.385], [1.92, 4.317, 18.765], [6.002, 8.542, 22.626], [1.339, 1.515, 19.594], [9.489, 5.819, 22.428], [0.156, 3.069, 19.25], [9.525, 10.68, 20.256], [9.501, 3.294, 22.626], [2.502, 1.82, 24.012], [0.653, 8.41, 18.961], [4.251, 5.776, 24.384], [7.705, 4.561, 16.218], [5.485, 8.926, 18.066], [0.555, 4.43, 20.788], [1.963, 0.9, 17.042], [5.156, 3.292, 14.549], [5.958, 9.683, 15.568], [6.514, 4.473, 13.329], [3.87, 6.638, 14.303], [0.555, 6.945, 20.528], [5.569, 5.785, 14.945], [1.101, 5.783, 16.735], [10.017, 4.151, 15.433], [1.218, 3.56, 14.507], [5.746, 4.275, 16.873], [9.0, 2.031, 19.758], [1.637, 9.451, 17.638], [6.353, 2.11, 20.366], [4.145, 1.235, 15.891], [5.631, 0.902, 13.646], [9.847, 9.342, 14.756], [7.78, 4.612, 20.796], [4.659, 5.064, 12.301], [7.524, 7.143, 20.205], [3.152, 1.638, 13.551], [9.396, 7.472, 15.388], [10.168, 3.048, 11.47]]}, "run_times": ["melt and quench of 2 cells with the learned potential PET-MAD, 64 runs (167 atoms): 2,198 to 5,566 s each on 4 vCPUs (AMD EPYC, Intel Xeon).", "r²SCAN relaxation, 126 runs (167 atoms): 464 to 2,508 s each on 16 vCPUs (AMD EPYC, Intel Xeon).", "HSE06 single point, 4 runs (167 atoms): 649 to 1,400 s each on 16 vCPUs (AMD EPYC, Intel Xeon)."]}